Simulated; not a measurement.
{"formula": "Pd4Ag3Bi2", "space_group": "P-3m1", "property": "relaxed structure and formation energy", "method": {"name": "r²SCAN", "program": "dft", "known_error": "On compounds other than oxides and halides in our tests, it missed measured formation enthalpies by 0.06 eV per atom and volumes by 1.6% on average. Its competing phases and elements may have used any of our builds. Put on one zero, their energies agreed within 0.13 meV per atom in nine of ten, but about one magnetic run in fifty ended in another state."}, "notes": ["A learned potential took the relaxation's first steps, and DFT finished it. No distortion of lower symmetry was looked for, except any that an order of spins or orbitals brings, so the crystal may be unstable against one.", "The values with spin–orbit coupling rest on a further run, with no atom moved. All the others leave it out. In our tests on four compounds of Pb, formation energies lay 0.12 eV per atom below measured enthalpies on average without the coupling, and 0.03 below with it.", "The hull is built from a list of measured and predicted phases of these elements, in the same method. Most of those were relaxed by a learned potential and then loosely by DFT, which in a few left the potential's cell as it was.", "In our tests the cohesive energies of 22 transition metals missed by 0.4 eV per atom on average, and a compound carries its elements' errors in proportion.", "Without spin–orbit coupling, which lowers free atoms of Tl, Pb, Bi and Po, the cohesive energy is too high.", "The states at the Fermi level are averaged over about 0.1 eV.", "A label such as Pd1 counts that element's sites, in the structure's order.", "The formation energy is relative to fcc Pd (ferromagnetic in r²SCAN, unlike the real metal; the moments lower that metal by about 10 meV per Pd atom), fcc Ag and rhombohedral Bi.", "Our list of phases has no other structure of this formula, so none was compared."], "values": {"formation_energy_eV_per_atom": -0.141, "energy_above_hull_meV_per_atom": 47, "cohesive_energy_eV_per_atom": 3.43, "band_gap_eV": 0.0, "states_at_fermi_level_per_eV_per_atom": 0.34, "unenhanced_sommerfeld_coefficient_mJ_per_K2_per_mol_of_atoms": 0.79, "density_g_per_cm3": 11.88, "volume_Å3_per_atom": 18.13, "magnetic_order": "none", "formation_energy_with_spin_orbit_eV_per_atom": -0.094, "band_gap_with_spin_orbit_eV": 0.0, "states_at_fermi_level_with_spin_orbit_per_eV_per_atom": 0.36, "dimensions_of_bonding": 3, "is_polar": false, "nearest_neighbours_Å": {"Pd–Bi": 2.83, "Ag–Ag": 2.84, "Pd–Ag": 2.85}, "neighbours": {"Pd1": "7 Ag (3 at 2.85, 1 at 2.93 and 3 at 3.30 Å), 3 Bi at 2.87 Å and 4 Pd (1 at 2.89 and 3 at 3.32 Å)", "Pd2": "4 Bi (3 at 2.83 and 1 at 2.87 Å), 4 Ag (3 at 2.85 and 1 at 2.92 Å) and 6 Pd at 3.32 Å", "Ag1": "8 Pd (6 at 2.85 and 2 at 2.93 Å) and 6 Bi at 3.28 Å", "Ag2": "3 Ag at 2.84 Å, 7 Pd (3 at 2.85, 1 at 2.92 and 3 at 3.30 Å) and 4 Bi (1 at 2.97 and 3 at 3.35 Å)", "Bi": "7 Pd (3 at 2.83 and 4 at 2.87 Å) and 7 Ag (1 at 2.97, 3 at 3.28 and 3 at 3.35 Å)"}, "lowest_mixture_of_other_formulas": [{"formula": "PdAg3", "space_group": "P4/mmm", "share_of_atoms": 0.444, "formation_energy_eV_per_atom": -0.075, "structure_is_by_analogy": true}, {"formula": "PdBi", "space_group": "P6_3/mmc", "share_of_atoms": 0.296, "formation_energy_eV_per_atom": -0.298, "structure_is_from": "the Materials Project"}, {"formula": "Pd5Bi2", "space_group": "C2/m", "share_of_atoms": 0.259, "formation_energy_eV_per_atom": -0.256, "structure_is_from": "the Materials Project"}], "energy_above_that_mixture_meV_per_atom": 47}, "structure": {"cell": {"a": 4.639, "c": 8.754}, "sites": [["Pd", "2c", 0, 0, 0.3352], ["Pd", "2d", "1/3", "2/3", 0.1119], ["Ag", "1a", 0, 0, 0], ["Ag", "2d", "1/3", "2/3", 0.4454], ["Bi", "2d", "1/3", "2/3", 0.7842]], "relaxed_in": "r²SCAN", "before_relaxation": {"source": "a calculated one from the Alexandria database", "space_group": "P-3m1", "cell": {"a": 4.701, "c": 8.778}, "sites": [["Pd", "2c", 0, 0, 0.3357], ["Pd", "2d", "1/3", "2/3", 0.1115], ["Ag", "1a", 0, 0, 0], ["Ag", "2d", "1/3", "2/3", 0.4445], ["Bi", "2d", "1/3", "2/3", 0.7845]]}}, "notes_on_the_results": {"notes": ["No lower state came from starting with parallel spins."]}, "run_times": {"relaxation_and_ground_state": ["The learned potential PET-MAD, first guess at the structure, which DFT may not use (9 atoms): 15 s on 4 vCPUs (AMD EPYC).", "r²SCAN single point, 5 runs (9 atoms): from 6 s (243 k-points, light settings) to 13 s (648 k-points) on 4 vCPUs (AMD EPYC), summing to 47 s.", "r²SCAN relaxation (9 atoms, 288 k-points, 5 steps): 5 s on 16 vCPUs (AMD EPYC).", "r²SCAN single point with band energies (9 atoms, 375 k-points, bands at 161 k-points): 16 s on 16 vCPUs (Intel Xeon).", "r²SCAN single point with density of states (9 atoms, 196 k-points, 1,568-point k-mesh for the density of states): 10 s on 16 vCPUs (Intel Xeon).", "r²SCAN+SOC single point with density of states (9 atoms, 196 k-points, 1,568-point k-mesh for the density of states): 32 s on 16 vCPUs (Intel Xeon).", "Together these used 21 vCPU-minutes."]}}